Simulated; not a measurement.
{"formula": "Ba2HoNbO6", "space_group": "Fm-3m", "property": "Seebeck coefficient against doping and temperature", "of": {"carriers": "electrons"}, "method": {"name": "Boltzmann equation at a constant relaxation time, on HSE06's bands without spin–orbit coupling, as our own script fitted them to its levels and r²SCAN's", "program": "Our DFT code and BoltzTraP2 26.3.1", "known_error": "In our only tests with gaps over 1 eV in r²SCAN, on three oxides and TiCoSb, whose gaps reach 2.2 eV, it fell short of all 14 measured coefficients, typically by a third. Those tests were with spin–orbit coupling."}, "notes": ["BoltzTraP2 interpolated the bands from 125 k-points that symmetry leaves distinct, and misses further points near the edges by about 1 meV.", "Each mass is that of one parabolic band with as many electrons and the same conductivity or Seebeck coefficient.", "While one sign of carrier conducts, the coefficient depends on how the relaxation time changes with energy, and not on its length. The second set of values has scattering in proportion to the density of states, which in doped crystals missed measurements by more, nearly always falling short, and sometimes had the wrong sign.", "Doping only moves the Fermi level in the static crystal's bands, which is crude at 10²¹ per cm³. Phonon drag and polarons are left out, and whether the crystal can be so doped or so heated isn't calculated.", "The remaining notes are on the crystal's structure and ground state.", "Ho is calculated as trivalent, with its 4f electrons held in the core, so their moment and levels are left out. Its PAW file is pslibrary's, regenerated with an added f projector that was set by agreement with VASP.", "The gap in r²SCAN is usually too narrow, but the 4f levels that are left out, above all Pr's and Tb's, can really lie inside a wide gap, and make the real one narrower still."], "caution": "Some of these results are doubtful; see the notes after them.", "values": {"net_doping_per_cm3": [1e+18, 1e+19, 1e+20, 1e+21], "seebeck_coefficient_microvolt_per_K": {"300 K": [-658, -460, -265, -88], "600 K": [-729, -531, -333, -141], "900 K": [-767, -569, -370, -175]}, "seebeck_coefficient_with_scattering_by_density_of_states_microvolt_per_K": {"300 K": [-615, -417, -229, -80], "600 K": [-708, -509, -313, -130], "900 K": [-750, -552, -354, -162]}, "conductivity_over_relaxation_time_1e18_per_ohm_m_s": {"300 K": [0.04, 0.4, 4.0, 38], "600 K": [0.038, 0.38, 3.8, 37], "900 K": [0.037, 0.37, 3.7, 36]}, "fermi_level_above_the_conduction_band_bottom_eV": {"300 K": [-0.13, -0.07, -0.01, 0.1], "600 K": [-0.32, -0.2, -0.08, 0.08], "900 K": [-0.52, -0.34, -0.16, 0.05]}, "conductivity_mass_in_electron_masses": {"300 K": [0.7, 0.7, 0.71, 0.73], "600 K": [0.73, 0.73, 0.74, 0.76], "900 K": [0.76, 0.77, 0.77, 0.79]}, "seebeck_mass_in_electron_masses": {"300 K": [3.6, 3.6, 3.6, 3.1], "600 K": [3.1, 3.1, 3.1, 2.8], "900 K": [2.8, 2.8, 2.8, 2.6]}, "highest_power_factor_over_relaxation_time_1e10_W_per_m_K2_s": {"300 K": 37, "600 K": 75, "900 K": 110}, "doping_at_that_power_factor_per_cm3": {"300 K": 4e+20, "600 K": 7e+20, "900 K": 1e+21}, "seebeck_coefficient_at_that_power_factor_microvolt_per_K": {"300 K": -154, "600 K": -165, "900 K": -175}, "gap_of_these_bands_eV": 4.49}, "structure": {"cell": {"a": 8.439}, "sites": [["Ba", "8c", 0.25, 0.25, 0.25], ["Ho", "4a", 0, 0, 0], ["Nb", "4b", 0.5, 0.5, 0.5], ["O", "24e", 0.2635, 0, 0]], "relaxed_in": "r²SCAN", "starting_structure": "a calculated one from the Materials Project"}, "ground_state": {"method": "r²SCAN", "program": "our DFT code", "energy_above_hull_meV_per_atom": 0, "magnetic_order_without_4f_moments": "none"}, "notes_on_the_results": {"notes": ["The bands are r²SCAN's, corrected by a fit to HSE06's own levels at 56 k-points. Near the edges the fit misses a point that is left out of it by about 2 meV, on average.", "The bands have a gap of 4.49 eV, against a gap of 3.53 eV in r²SCAN. The 4f electrons of Ho are held in the core. That leaves out their moments, which would scatter the carriers, and their levels, which may lie in the gap and trap them.", "Within 0.3 eV of their bottom, the conduction bands have minima at Γ (one valley, shared by 3 bands).", "These bands leave out spin–orbit coupling, which our DFT code can't give with the PAW files that we made to hold 4f in the core. It would change the coefficient wherever it splits or moves a band's edge, and may well split the electrons', which several bands share. In VASP's r²SCAN, the bands have a gap of 3.48 eV with it, and a gap of 3.52 eV without.", "The highest power factor is sought among the dopings of 10¹⁷ to 10²¹ per cm³ that give the coefficient the carriers' own sign, and leave the Fermi level within 0.5 eV of the gap. At 900 K it is still rising at one of those limits."]}, "run_times": {"this_property": ["Our DFT code, r²SCAN single point with band energies, 5 runs (10 atoms, 4×4×4 k-mesh): from 8 s (bands at 4 k-points) to 25 s (bands at 69 k-points) on 4 vCPUs (Intel Xeon), summing to 81 s.", "Gaussian-process model of a hybrid's correction to the bands, 3 runs: 2 s each on 4 vCPUs (AMD EPYC), summing to 6 s.", "Our DFT code, HSE06 single point with band energies, 2 runs (10 atoms, 4×4×4 k-mesh, light settings): 1.7 min (bands at 28 k-points) and 1.9 min (bands at 20 k-points) on 16 vCPUs.", "BoltzTraP2, band interpolation and Boltzmann transport (10 atoms, 12 bands, 125 irreducible k-points): 9 s on 4 vCPUs (AMD EPYC).", "BoltzTraP2, band interpolation and search for valleys (10 atoms, 12 bands, 125 irreducible k-points): 4 s on 4 vCPUs (AMD EPYC).", "Together these used 64 vCPU-minutes."]}}